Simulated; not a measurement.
{"formula": "MnPu2N2Te2", "space_group": "C2/m", "property": "orbital make-up of the electronic states", "method": {"name": "r²SCAN, with Löwdin's projections of the states", "program": "our DFT code", "known_error": "In our tests on 61 crystals, our DFT code and VASP agreed within 0.05 eV on a centre and 1 point on a share nine times in ten, but another choice of orbitals often changes a share by 10 to 60% of itself, and typically moves a centre by 0.1 eV, or by 0.3 for an early metal's d and 0.7 for a metal's p."}, "notes": ["Our DFT code projects the states on free atoms' orbitals, made orthogonal by Löwdin's method, and our own script averages over energy, so counts and shares are approximate.", "A shell's centre is the mean energy of the middle 80% of its filled states, over all its element's atoms, and its marks are the means around their 10% and 90% points. Its count includes its share of the bonds, so a formally empty shell has one too.", "What a shell has below the lowest energy that is counted, as in the 2s bands of N, O and F, is left out, so its count can be short.", "Energies are from the Fermi level, and states are counted down to −12 eV, or −17 for Te 5s. A shell may have gaps between its marks, so its centre is a mean and needn't be a level. Weight in a distant band can pull a mark far out, and the centre too.", "In reality the 5f states of Pu are much changed by spin–orbit coupling and by correlation, which are left out, so their figures are only a rough guide.", "Densities of states are of both spins, and are converged to about 5%, except beside narrow peaks and in dips. Those at the Fermi level are averaged over about 0.1 eV, so beside a steep edge they take in its tail.", "The rest of the states lies in shells that aren't named, such as most elements' outer s, or in no orbital, as between the atoms. Most metals' empty p shells aren't projected on, so their neighbours' counts and shares take in part of that weight.", "The d shell of Pu is wide enough to take in part of the neighbours' states, so its weight in the filled states and at the Fermi level can be too high.", "These states are calculated without spin–orbit coupling, which would split Te 5p.", "The remaining notes are on the crystal's structure and ground state.", "A partly filled 5f shell has several states in r²SCAN, and a calculation can end in one that is up to 0.1 eV per atom above the lowest, with another gap and another ranking of the magnetic orders. In our tests, r²SCAN's volumes for metals with moments on plutonium ran from 6% too small to 10% too large.", "The ground state's moments on plutonium are the spins alone, without the orbital moments that spin–orbit coupling brings. The real moments on plutonium, and their order, may be quite different, and in many such metals they vanish.", "DFT can miss strong correlation in the 5f bands of plutonium, so the real states at the Fermi level may be quite different.", "r²SCAN can give a metal moments that are too large, or that the real one lacks, and can choose the wrong order."], "structure": {"cell": {"a": 11.431, "b": 3.899, "c": 7.612, "beta": 122.35}, "sites": [["Mn", "2a", 0, 0, 0], ["Pu", "4i", 0.1931, 0, 0.7771], ["N", "4i", 0.1926, 0, 0.0695], ["Te", "4i", 0.4295, 0, 0.6631]], "relaxed_in": "r²SCAN", "starting_structure": "a calculated one from the Alexandria database"}, "values": {"filled_shells": {"Mn 3d": {"electrons_per_atom": 5.3, "centre_eV": -3.44, "lower_mark_eV": -4.8, "upper_mark_eV": -1.5}, "Pu 6d": {"electrons_per_atom": 2.0, "centre_eV": -3.85, "lower_mark_eV": -9.5, "upper_mark_eV": -1.2}, "Pu 5f": {"electrons_per_atom": 5.1, "centre_eV": -1.38, "lower_mark_eV": -2.9, "upper_mark_eV": -0.5}, "N 2p": {"electrons_per_atom": 3.9, "centre_eV": -3.47, "lower_mark_eV": -5.0, "upper_mark_eV": -1.5}, "Te 5s": {"electrons_per_atom": 1.6, "centre_eV": -11.19, "lower_mark_eV": -11.6, "upper_mark_eV": -8.9}, "Te 5p": {"electrons_per_atom": 4.3, "centre_eV": -2.71, "lower_mark_eV": -4.7, "upper_mark_eV": -1.0}}, "states_at_the_fermi_level_per_eV_per_atom": 0.34, "mean_states_per_eV_per_atom_in_ranges_from_the_fermi_level": {"−1.5 to 0 eV": 1.0, "−0.3 to 0 eV": 0.38, "0 to 0.3 eV": 0.45, "0 to 1.5 eV": 0.63}, "shares_at_the_fermi_level_percent": {"Pu 5f": 84, "Te 5p": 6, "Pu 6d": 5, "Mn 3d": 2, "N 2p": 2, "the rest": 1}, "states_at_the_fermi_level_per_eV_per_atom_of_its_element": {"Mn 3d": 0.053, "Pu 6d": 0.057, "Pu 5f": 1.01, "N 2p": 0.021, "Te 5s": 0.002, "Te 5p": 0.07}}, "ground_state": {"method": "r²SCAN", "program": "our DFT code", "energy_above_hull_meV_per_atom": 0, "magnetic_order": "ferromagnetic"}, "notes_on_the_results": {"notes": ["Within 1.5 eV of the Fermi level the density of states, per eV and atom and averaged over about 0.1 eV, is highest (2.11) at −1.45 eV. It stays above half of that from −1.63 to −0.98 eV, which reaches beyond those 1.5 eV. Within 1.5 eV of the Fermi level it is lowest (0.32) at −0.05 eV."]}, "run_times": {"this_property": ["Our DFT code, r²SCAN single point with density of states (7 atoms, 10×10×10 k-mesh, 19×19×19 k-mesh for the density of states, spin-polarised): 2.3 min on 16 vCPUs (AMD EPYC)."]}}